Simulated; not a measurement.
{"material": "amorphous Mg₀.₆La₀.₄O₁.₂ on monolayer MoSe₂", "family": "amorphous insulators on monolayer channels", "design": {"channel": "MoSe2", "host": "Mg", "guest": "La", "share": 0.4, "nitrogen": 0}, "what": "one cell of amorphous Mg₀.₆La₀.₄O₁.₂", "formula": "La20Mg30O60", "method": "Quenched from the melt with the learned potential PET-MAD, which also gave the vibrations, and relaxed with its cell in r²SCAN (our DFT code). The gap with vibrations is from one snapshot, so its difference from the gap at rest is noisy. A gap is at Γ. It passes over one filled level for every 20 anions, and up to as many empty ones that are spread over fewer than ten atoms. The optical permittivity is from r²SCAN in VASP.", "check_against_measurements": {"summary": "This method failed its check, against 20 barriers for holes by photoemission on MoS₂ and WS₂ of one or more layers. A change of insulator was 1.31 eV off (root mean square), where 0.5 was allowed and predicting no change gives 1.28. The values were 1.0 eV off, and the worst, one each of TiO₂ and ZnO, 2.5 eV. Three changes of channel on silica were 0.95 eV off, against 0.57. Six conduction edges by internal photoemission were from 0.4 eV too low to 1.4 eV too high. These figures are from before hydrogen was tethered to the anions in the melt. The channel's gap, which the barrier for electrons subtracts, is unchecked, as are the density, the permittivity and the bonds.", "properties": {}}, "caveats": ["By our own rule, a cell is partly crystallised if its cations' strongest Bragg peak is over half a perfect crystal's. Glassy ones have 0.15 to 0.4 of it, and some lie between.", "The hybrid's gaps of these glasses can miss those of real films by about 2 eV either way. Silica's is 9.9 eV against a measured 8.9 (Afanas'ev and Stesmans, 2000)."], "quench_ps": 14.7, "partly_crystallised": false, "density_g_cm3": 4.685, "optical_permittivity_zz": 3.594, "gap_ev": {"r2scan": 3.716, "hse06": 4.659, "dielectric_dependent_pbe0": 5.639, "dielectric_dependent_pbe0_with_vibrations": 5.36}, "cations": {"La": {"anions_around": 6.4, "median_bond_angstrom": 2.473}, "Mg": {"anions_around": 4.333, "median_bond_angstrom": 2.002}}, "largest_force_left_ev_angstrom": 0.049, "structure_from_learned_potential": {"lattice_angstrom": [[11.623, 0.0, 0.0], [0.0, 11.623, 0.0], [0.0, 0.0, 11.623]], "sites_fractional": [["O", 0.1002, 0.9773, 0.9253], ["La", 0.1093, 0.2103, 0.4023], ["O", 0.1456, 0.6976, 0.4038], ["O", 0.3973, 0.9239, 0.7653], ["La", 0.7608, 0.2421, 0.2672], ["O", 0.746, 0.5863, 0.5674], ["La", 0.9507, 0.9572, 0.5382], ["O", 0.2779, 0.3057, 0.9995], ["O", 0.3585, 0.7038, 0.3051], ["Mg", 0.6794, 0.6918, 0.6962], ["O", 0.3603, 0.6074, 0.6062], ["Mg", 0.6619, 0.9967, 0.2984], ["O", 0.8929, 0.5573, 0.3251], ["Mg", 0.0543, 0.4336, 0.6294], ["O", 0.0263, 0.7233, 0.983], ["O", 0.1259, 0.9143, 0.6423], ["O", 0.0127, 0.3611, 0.0755], ["Mg", 0.936, 0.9579, 0.2736], ["La", 0.4989, 0.7206, 0.1622], ["O", 0.6195, 0.8393, 0.7722], ["Mg", 0.2807, 0.3048, 0.6292], ["La", 0.0527, 0.1452, 0.7851], ["La", 0.7329, 0.7476, 0.4027], ["Mg", 0.7669, 0.386, 0.6961], ["Mg", 0.5039, 0.8563, 0.6404], ["O", 0.3447, 0.3924, 0.7602], ["O", 0.1702, 0.377, 0.5182], ["O", 0.046, 0.5965, 0.6794], ["La", 0.1998, 0.7244, 0.5974], ["Mg", 0.8808, 0.3221, 0.9828], ["O", 0.9202, 0.2415, 0.3835], ["O", 0.5762, 0.6046, 0.8051], ["Mg", 0.7945, 0.1084, 0.786], ["O", 0.5076, 0.9232, 0.0573], ["O", 0.2027, 0.8204, 0.1181], ["Mg", 0.1699, 0.4121, 0.0998], ["O", 0.0012, 0.0366, 0.1403], ["Mg", 0.4712, 0.7695, 0.4181], ["O", 0.3024, 0.0647, 0.2461], ["Mg", 0.0419, 0.8765, 0.0731], ["O", 0.2194, 0.3124, 0.2469], ["La", 0.1693, 0.1435, 0.1054], ["Mg", 0.3473, 0.1841, 0.8829], ["O", 0.0721, 0.9977, 0.3787], ["O", 0.4179, 0.71, 0.9701], ["Mg", 0.1603, 0.6596, 0.0663], ["O", 0.5991, 0.3742, 0.6532], ["Mg", 0.2122, 0.3811, 0.8651], ["Mg", 0.6781, 0.9185, 0.0405], ["O", 0.8163, 0.4225, 0.8543], ["O", 0.2439, 0.1758, 0.7504], ["O", 0.9217, 0.7591, 0.4932], ["O", 0.069, 0.3595, 0.7849], ["La", 0.5929, 0.1875, 0.5563], ["Mg", 0.8955, 0.2465, 0.5497], ["O", 0.5383, 0.02, 0.6175], ["O", 0.6745, 0.7376, 0.0349], ["O", 0.5122, 0.502, 0.1338], ["O", 0.6011, 0.144, 0.3565], ["O", 0.0313, 0.1555, 0.585], ["O", 0.5864, 0.6259, 0.3488], ["O", 0.8529, 0.887, 0.9834], ["Mg", 0.8589, 0.7337, 0.0643], ["La", 0.2304, 0.8671, 0.3129], ["Mg", 0.546, 0.0086, 0.7916], ["O", 0.5802, 0.7426, 0.5505], ["La", 0.3605, 0.5936, 0.8166], ["Mg", 0.8138, 0.4752, 0.4466], ["La", 0.4067, 0.2341, 0.3246], ["O", 0.6877, 0.0255, 0.8864], ["O", 0.8836, 0.1701, 0.9163], ["O", 0.4313, 0.4283, 0.3805], ["Mg", 0.7774, 0.8787, 0.8232], ["O", 0.8928, 0.9816, 0.7386], ["O", 0.7464, 0.3267, 0.0856], ["La", 0.2494, 0.5274, 0.3543], ["Mg", 0.566, 0.748, 0.9004], ["La", 0.5358, 0.5295, 0.5392], ["Mg", 0.5682, 0.4749, 0.2875], ["O", 0.3531, 0.8605, 0.5058], ["O", 0.7314, 0.053, 0.1416], ["O", 0.4834, 0.2153, 0.1334], ["Mg", 0.8985, 0.6474, 0.618], ["O", 0.3665, 0.2003, 0.5233], ["O", 0.542, 0.3701, 0.9381], ["O", 0.7747, 0.2078, 0.6559], ["O", 0.1914, 0.5247, 0.9561], ["O", 0.3169, 0.072, 0.9998], ["La", 0.308, 0.0242, 0.6176], ["La", 0.0285, 0.8307, 0.8118], ["La", 0.6269, 0.1926, 0.9925], ["Mg", 0.4257, 0.0504, 0.125], ["O", 0.5017, 0.1734, 0.8177], ["O", 0.8419, 0.7274, 0.7589], ["O", 0.8052, 0.9578, 0.3814], ["O", 0.8952, 0.4081, 0.5812], ["O", 0.5749, 0.8562, 0.3104], ["O", 0.9463, 0.7988, 0.211], ["La", 0.9869, 0.5413, 0.8794], ["La", 0.3048, 0.8804, 0.9377], ["O", 0.2213, 0.7414, 0.8049], ["O", 0.6841, 0.3871, 0.3781], ["La", 0.6764, 0.5139, 0.984], ["Mg", 0.5033, 0.3408, 0.7829], ["Mg", 0.4328, 0.3673, 0.0632], ["Mg", 0.8735, 0.0471, 0.0312], ["Mg", 0.9556, 0.4993, 0.1764], ["Mg", 0.9903, 0.6928, 0.3427], ["O", 0.8639, 0.5647, 0.0495], ["O", 0.1268, 0.5502, 0.1922]]}, "structure_after_r2scan": {"lattice_angstrom": [[11.656, -0.047, -0.041], [-0.047, 11.758, 0.031], [-0.041, 0.031, 11.552]], "sites_fractional": [["O", 0.1018, 0.9757, 0.9263], ["La", 0.1058, 0.2105, 0.4021], ["O", 0.146, 0.6973, 0.4046], ["O", 0.3989, 0.923, 0.7656], ["La", 0.7553, 0.2433, 0.2674], ["O", 0.7465, 0.5901, 0.5658], ["La", 0.9501, 0.9582, 0.5386], ["O", 0.2778, 0.3035, 0.9978], ["O", 0.3599, 0.7045, 0.3057], ["Mg", 0.6806, 0.6939, 0.6978], ["O", 0.3594, 0.6109, 0.6057], ["Mg", 0.6615, 0.9974, 0.3022], ["O", 0.8969, 0.5583, 0.3256], ["Mg", 0.0517, 0.4328, 0.6293], ["O", 0.0273, 0.7214, 0.9858], ["O", 0.1264, 0.9163, 0.644], ["O", 0.0111, 0.3751, 0.0645], ["Mg", 0.936, 0.9586, 0.2738], ["La", 0.5008, 0.7167, 0.1635], ["O", 0.6209, 0.8393, 0.774], ["Mg", 0.278, 0.3038, 0.6276], ["La", 0.0526, 0.1423, 0.7841], ["La", 0.7335, 0.7488, 0.4035], ["Mg", 0.7661, 0.3851, 0.695], ["Mg", 0.5055, 0.8571, 0.6414], ["O", 0.3446, 0.3919, 0.7579], ["O", 0.1672, 0.3766, 0.5166], ["O", 0.0454, 0.5947, 0.6804], ["La", 0.2004, 0.7275, 0.599], ["Mg", 0.8806, 0.3202, 0.9786], ["O", 0.9173, 0.2412, 0.3798], ["O", 0.5757, 0.6057, 0.8055], ["Mg", 0.7946, 0.1072, 0.7849], ["O", 0.5067, 0.9251, 0.0531], ["O", 0.2033, 0.8208, 0.1192], ["Mg", 0.1706, 0.4101, 0.0988], ["O", 0.0026, 0.036, 0.1399], ["Mg", 0.471, 0.7734, 0.4185], ["O", 0.3056, 0.0615, 0.2464], ["Mg", 0.0413, 0.8756, 0.0741], ["O", 0.2169, 0.306, 0.2436], ["La", 0.1733, 0.1381, 0.105], ["Mg", 0.348, 0.1842, 0.881], ["O", 0.0742, 0.9975, 0.3798], ["O", 0.4169, 0.7096, 0.9711], ["Mg", 0.1648, 0.6595, 0.0659], ["O", 0.5986, 0.3765, 0.651], ["Mg", 0.2122, 0.3796, 0.8631], ["Mg", 0.6767, 0.9186, 0.0421], ["O", 0.8149, 0.4234, 0.8534], ["O", 0.2434, 0.1743, 0.7485], ["O", 0.9233, 0.7613, 0.4956], ["O", 0.0687, 0.3559, 0.7842], ["La", 0.5893, 0.1879, 0.5588], ["Mg", 0.8917, 0.2473, 0.5475], ["O", 0.5431, 0.019, 0.6188], ["O", 0.673, 0.7389, 0.0366], ["O", 0.5109, 0.5, 0.1328], ["O", 0.5983, 0.1426, 0.3591], ["O", 0.0255, 0.1553, 0.5843], ["O", 0.59, 0.6242, 0.3473], ["O", 0.8541, 0.8867, 0.9851], ["Mg", 0.8583, 0.7344, 0.0655], ["La", 0.2305, 0.8673, 0.3139], ["Mg", 0.5469, 0.0082, 0.7935], ["O", 0.5814, 0.7455, 0.5507], ["La", 0.3587, 0.5927, 0.8186], ["Mg", 0.8128, 0.4776, 0.4453], ["La", 0.4034, 0.2346, 0.3245], ["O", 0.6892, 0.0257, 0.8877], ["O", 0.8848, 0.1689, 0.916], ["O", 0.4289, 0.4292, 0.3827], ["Mg", 0.7782, 0.8789, 0.825], ["O", 0.8926, 0.9822, 0.7394], ["O", 0.7479, 0.3244, 0.0831], ["La", 0.2483, 0.5289, 0.3576], ["Mg", 0.5653, 0.7475, 0.9012], ["La", 0.5353, 0.5337, 0.5409], ["Mg", 0.566, 0.474, 0.2888], ["O", 0.3527, 0.8619, 0.5045], ["O", 0.7304, 0.0529, 0.1426], ["O", 0.485, 0.2147, 0.1338], ["Mg", 0.899, 0.6488, 0.6195], ["O", 0.3617, 0.1981, 0.5221], ["O", 0.5427, 0.3683, 0.9368], ["O", 0.7716, 0.2083, 0.656], ["O", 0.1959, 0.5236, 0.9537], ["O", 0.3199, 0.0719, 0.998], ["La", 0.3086, 0.0231, 0.619], ["La", 0.0285, 0.8305, 0.8137], ["La", 0.6272, 0.1917, 0.9918], ["Mg", 0.428, 0.0501, 0.1257], ["O", 0.5021, 0.1732, 0.8139], ["O", 0.8425, 0.7295, 0.7598], ["O", 0.8059, 0.958, 0.3828], ["O", 0.8925, 0.407, 0.5796], ["O", 0.5773, 0.8553, 0.3079], ["O", 0.9451, 0.8003, 0.2141], ["La", 0.9888, 0.538, 0.8837], ["La", 0.3074, 0.8803, 0.9396], ["O", 0.2219, 0.7404, 0.8066], ["O", 0.6838, 0.3879, 0.3768], ["La", 0.6773, 0.5122, 0.983], ["Mg", 0.5026, 0.3411, 0.7806], ["Mg", 0.4337, 0.3651, 0.0614], ["Mg", 0.873, 0.046, 0.0318], ["Mg", 0.9574, 0.5031, 0.1753], ["Mg", 0.9899, 0.6951, 0.346], ["O", 0.8609, 0.568, 0.0507], ["O", 0.1324, 0.548, 0.1912]]}, "run_times": ["r²SCAN and HSE06 on the channel in our DFT code, 2 runs (3 to 12 atoms): 10 to 58 s each on 16 vCPUs (AMD EPYC).", "melt, quench and vibrations of the glass with PET-MAD, 6 runs (110 atoms): 2,169 to 2,348 s each on 4 vCPUs (AMD EPYC).", "r²SCAN relaxation of the glass in our DFT code, 6 runs (110 atoms): 108 to 551 s each on 16 vCPUs (AMD EPYC).", "levels of the glass in our DFT code, once with HSE06 and twice with dielectric-dependent PBE0, 6 runs (110 atoms): 311 to 497 s each on 16 vCPUs (AMD EPYC).", "melt and quench of the film with PET-MAD, 16 runs (144 atoms): 2,261 to 2,611 s each on 4 vCPUs (AMD EPYC).", "relaxation of the sheet on the film with PET-MAD and D3, 16 runs (180 atoms): 464 to 1,614 s each on 4 vCPUs (AMD EPYC).", "r²SCAN+rVV10 relaxation of the stack in our DFT code, 16 runs (180 atoms): 114 to 231 s each on 16 vCPUs (AMD EPYC)."]}